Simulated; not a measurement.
{"formula": "Mg2Ti", "space_group": "P-3m1", "property": "plasma frequency and Fermi velocity", "method": {"name": "r²SCAN", "program": "The DFT code and BoltzTraP2 26.3.1", "known_error": "In our tests on 28 metals, its plasma frequencies missed the measured ones by 13% in the median and were mostly too high, most of all in the magnets Fe and FeSn, at 1.7 and 2.6 times the measured."}, "notes": ["The sums over the Fermi surface are at 300 K, without spin–orbit coupling. The plasma frequency is Drude's, unscreened. All electrons are taken to have one mean free path λ, which isn't calculated. Correlations that make electrons heavier are left out.", "These are the figures of the magnetic order that is given, and can change much with that order."], "caution": "Some of these results are doubtful; see the notes after them.", "structure": {"cell": {"a": 3.071, "c": 14.984}, "sites": [["Mg", "2d", "1/3", "2/3", 0.0869], ["Mg", "2d", "1/3", "2/3", 0.739], ["Ti", "2d", "1/3", "2/3", 0.4281]], "relaxed_in": "r²SCAN", "starting_structure": "a calculated one from the Open Quantum Materials Database"}, "values": {"plasma_frequency_eV": 3.5, "rms_fermi_velocity_1e5_m_per_s": 4.41, "resistivity_times_mean_free_path_1e-16_ohm_m2": 19.5, "lowest_plasma_frequency_eV": 1.24, "highest_plasma_frequency_eV": 4.2, "resistivity_times_mean_free_path_along_best_axis_1e-16_ohm_m2": 13.8, "resistivity_times_mean_free_path_along_worst_axis_1e-16_ohm_m2": 113}, "ground_state": {"method": "r²SCAN", "program": "dft", "energy_above_hull_meV_per_atom": 55, "magnetic_order": "antiferromagnetic", "kind_of_order_is_decided_in_this_method": false}, "notes_on_the_results": {"notes": ["The plasma frequency is 4.20 eV in the ab plane and 1.24 along c, with a root mean square of 3.50. On their own k-mesh, these sums have 0.49 states per eV and atom at the Fermi level.", "The resistivity times λ is 13.8 × 10⁻¹⁶ Ω m² in the ab plane and 113 along c, with a harmonic mean of 19.5.", "A check of the slopes at some points suggests that the interpolation makes the plasma frequency about 5% too low.", "The remaining notes are on the crystal's structure and ground state.", "Learned potentials relaxed some other structures of this formula and put them higher, and DFT didn't calculate them, so one may still be lower.", "The magnetic order is undecided, since the lowest states are too close to rank with confidence. Only some starts reach its moments, and DFT often gives such a metal moments that the real one lacks, so this one's may not be real."]}, "run_times": {"this_property": ["r²SCAN single point with band energies, 20 runs (6 atoms, 972 k-points, spin-polarised): from 14 s (bands at 100 k-points) to 50 s (bands at 1,312 k-points) on 16 vCPUs (AMD EPYC), summing to 11 min.", "BoltzTraP2, band interpolation and Boltzmann transport, 4 runs (6 atoms, 14 bands): from 7 s (100 irreducible k-points) to 16 s (1,117 irreducible k-points) on 4 vCPUs (AMD EPYC), summing to 42 s.", "BoltzTraP2, band interpolation and Boltzmann transport, 2 runs (6 atoms, 14 bands): 45 s (3,186 irreducible k-points) and 6.8 min (10,493 irreducible k-points) on 32 vCPUs (AMD EPYC).", "Together these used 6.9 vCPU-hours."]}}